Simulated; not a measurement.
{"step": "O–H → H on another O, sought towards the channel's middle, in a cell of charge +1", "site": "one of the stack's own O atoms", "place": "0.0 Å into the amorphous Al₂O₃ from interface 2, bixbyite In₂O₃(001) over amorphous Al₂O₃", "stack": "amorphous Al₂O₃ on bixbyite In₂O₃(001)", "series": ["a proton's hop in amorphous Al₂O₃, towards the channel's middle, in a stack of amorphous Al₂O₃ on bixbyite In₂O₃(001), by its depth at interface 2, bixbyite In₂O₃(001) over amorphous Al₂O₃"], "model": "The clean cell has 230 atoms and is 10.2 × 10.2 Å in the plane. It repeats 15 Å of bixbyite In₂O₃ and 12 Å of amorphous Al₂O₃, with no vacuum. The periodic stack has 15 Å of bixbyite In₂O₃(001), at its own lattice, and 12 Å of amorphous Al₂O₃, with two abrupt interfaces and no hydrogen. The glass was melted and quenched between the crystal's faces, with springs to keep the crystal whole, on the learned potential NEP89, and then annealed on the learned potential PET-MAD, while a restraint kept the layers from polarising along the normal. This one was chosen from 8 that r²SCAN relaxed, by their energies, gaps, built-in fields and odd coordinations. r²SCAN aged it by keeping whichever of 140 local disturbances lowered it, and relaxed its atoms and its period. It is one model of many possible local structures. The disorder of so small a cell leaves a built-in field of about 0.5 V/nm in the film, in HSE06, which shifts its levels with depth.", "method": "Plane-wave PAW DFT in our DFT code, with waves that fade out about a cutoff of 510 eV and end at 561, the one k-point (¼, ¼, ¼) and 0.01 eV of Gaussian smearing. A model of springs sketched routes for this step, with its possible partners and the sides from which they meet. A learned potential followed those, and proposed 3 routes. The meta-GGA r²SCAN took a single point at each one's top, and relaxed the ends of each, with all atoms free in a fixed lattice. It ran a climbing-image nudged elastic band of five inner images on 1 of them. The screened hybrid HSE06 then relaxed that route's ends and band again. The values in the double range-separated hybrid HISS are single points on HSE06's structures. A charge's periodic images are removed by this study's own solution of Komsa and Pasquarello's model for layered dielectrics. A band edge is the bulk's in the same functional, lined up by the potential in its layer. Every functional's start, top and end were solved with a search for lower electronic states. This is one step at one site of one model, and another mechanism can be lower. The energies have no vibrations, tunnelling or temperature.", "known_errors": "Against 10 measured activation energies of H₂'s reaction with dangling bonds and of the H's loss, with zero-point terms, HSE06 was 0.35 eV off on average (16% of their size). That missed our marks, but beat predicting no change between like cases. The others' mean misses were: HISS 0.36 eV (17%), r²SCAN 0.39 eV (18%). At the Si and Ge of a channel, its barriers counted from H₂ in the gas were on average 0.33 eV too low (21%), and its energies to free an H atom 0.48 eV too high (18%). Some of the measured barriers count from H₂ dissolved in the oxide, which could move that first error by 0.1 eV (6%) either way. Those are all in Si, SiGe, SiC or SiO₂, and no other material's, passivant's or step's energy was checked. In 162 cases drawn at random, a wider search from another seed found a top over 0.1 eV lower in r²SCAN for 11, by up to 1.05 eV (65% of its barrier). In 124 cases, VASP's r²SCAN barrier on the same structures differed by 0.01 eV on average (0.9%).", "notes": ["In r²SCAN another route's end, with the products placed otherwise, lies 0.11 eV under this one's, so the barrier from there is that much higher."], "conventions": "The reaction energy is the end's less the start's. Each is this route's own local minimum, with the reactants or the products side by side, and their lowest form can lie well under it. Atoms keep their numbers in the clean stack, but for added ones and the site's own H, which follow those, and z runs across the layers. Each near atom is given in one periodic image, so a bond may cross the cell's edge. An IAO charge is an atom's charge in our DFT code's intrinsic atomic orbitals. This thin cell's gap is wider than the bulk's, so it can hold a carrier on atoms that it would leave in a thick layer.", "bonds_in_HSE06": {"broken": ["In9–O106", "O177–H231"], "formed": ["O106–H231", "Al154–O177"]}, "barrier_eV": {"HSE06": 0.12, "HISS": 0.15, "r²SCAN": 0.11}, "reverse_barrier_eV": {"HSE06": 0.98, "HISS": 0.96, "r²SCAN": 1.0}, "reaction_energy_eV": {"HSE06": -0.87, "HISS": -0.81, "r²SCAN": -0.9}, "agreement_of_the_functionals": {"spread_of_the_barrier": "0.04 eV, or 33% of HSE06's barrier", "all_give_the_reaction_energy_one_sign": true}, "paths": {"HSE06": {"distance_along_it_angstrom": [0.0, 0.45, 0.79, 1.14, 1.49, 1.82, 2.17], "uncorrected_energy_eV": [0.0, 0.12, -0.19, -0.38, -0.61, -0.83, -0.88], "lengths_angstrom": {"In9–O106": [2.26, 2.4, 2.49, 2.52, 2.57, 2.62, 2.62], "O106–H231": [1.71, 1.28, 1.01, 0.97, 0.97, 0.98, 1.0], "Al154–O177": [3.13, 3.17, 2.95, 2.62, 2.27, 1.99, 1.93], "O177–H231": [1.0, 1.17, 1.58, 1.91, 2.19, 2.42, 2.5]}}, "r²SCAN": {"distance_along_it_angstrom": [0.0, 0.44, 0.74, 1.1, 1.5, 1.81, 2.13], "uncorrected_energy_eV": [0.0, 0.1, -0.15, -0.38, -0.66, -0.87, -0.91], "lengths_angstrom": {"In9–O106": [2.26, 2.4, 2.49, 2.51, 2.56, 2.6, 2.6], "O106–H231": [1.72, 1.29, 1.02, 0.98, 0.98, 0.99, 1.0], "Al154–O177": [3.11, 3.14, 2.95, 2.61, 2.21, 1.98, 1.93], "O177–H231": [1.0, 1.18, 1.55, 1.9, 2.22, 2.43, 2.51]}}}, "hydrogen's_vibrations_in_r²SCAN": {"moving_atoms_with_all_others_held": ["H231"], "harmonic_modes_per_cm": {"start": [992, 1117, 2966], "top": ["783i", 1279, 1594], "end": [982, 1239, 2857]}, "zero_point_energy_to_add_eV": {"barrier": {"H": -0.137, "D": -0.097}, "reverse_barrier": {"H": -0.137, "D": -0.097}, "reaction_energy": {"H": 0.0, "D": 0.0}}}, "rates": {"about": "Estimates as (kT/h) exp(−barrier/kT), with any zero-point term above, and with no entropy or tunnelling. They are for atoms that already lie as at that end, so the supply of a reactant isn't in them. A barrier under 0.15 eV has none, nor has a path with no top between its ends, or an end that is held or that lies over a dip. The isotope ratio is from the harmonic partition functions of the modes above. An error of 0.1 eV is a factor of 18 at 125 °C, and of 6 at 400 °C.", "reverse at 125 °C": {"log10_per_second": {"HSE06": 2.2, "HISS": 2.5, "r²SCAN": 2.0}, "spread_in_decades": 0.5, "rate_over_that_with_D_for_every_moving_H": 3.4}, "reverse at 400 °C": {"log10_per_second": {"HSE06": 6.8, "HISS": 7.0, "r²SCAN": 6.7}, "spread_in_decades": 0.3, "rate_over_that_with_D_for_every_moving_H": 2.2}}, "electrons_in_HSE06": {"gap of bixbyite In₂O₃, eV": 2.6, "start": {"iao_charges": {"H231": 0.38, "O106": -0.84, "O177": -0.75}}, "top": {"iao_charges": {"H231": 0.36, "O106": -0.82, "O177": -0.8}}, "end": {"iao_charges": {"H231": 0.36, "O106": -0.77, "O177": -0.84}}}, "ends_in_HSE06": {"start": [{"atom": "H231", "bonds_angstrom": {"O177": 0.996}}, {"atom": "O106", "bonds_angstrom": {"In8": 2.224, "In9": 2.256, "In1": 2.273, "In11": 2.284}, "bond_angles_degrees": [94.0, 96.5, 96.7, 98.3, 127.6, 133.3]}, {"atom": "O177", "bonds_angstrom": {"H231": 0.996, "Al142": 1.863, "In5": 2.321}, "bond_angles_degrees": [91.8, 96.7, 105.1]}], "end": [{"atom": "H231", "bonds_angstrom": {"O106": 0.996}}, {"atom": "O106", "bonds_angstrom": {"H231": 0.996, "In8": 2.179, "In11": 2.297}, "bond_angles_degrees": [93.1, 98.6, 142.8]}, {"atom": "O177", "bonds_angstrom": {"Al142": 1.825, "Al154": 1.929, "In8": 2.286, "In5": 2.409}, "bond_angles_degrees": [93.4, 97.9, 106.2, 116.4, 120.8, 121.2]}]}, "near_atoms_in_HSE06_angstrom": {"start": {"H231": [0.25, 0.11, -0.15], "O177": [0.88, -0.18, -0.86], "O106": [-1.07, -0.37, 0.84], "In8": [-0.09, -2.11, -0.13], "Al142": [0.07, 0.74, -2.27], "O112": [-0.98, 1.73, -1.34], "O91": [1.14, 2.03, 1.36], "In11": [-0.39, 1.1, 2.46], "In5": [2.54, 1.24, -0.08], "In1": [-2.56, 1.08, -0.08], "O195": [-0.92, -0.55, -3.05], "O94": [-1.63, 2.53, 1.24], "In6": [-0.14, 3.35, -0.21], "O109": [1.67, 2.86, -1.13], "O92": [-1.34, -3.15, 1.25], "In9": [-2.55, -1.49, 2.11], "O175": [1.43, 1.33, -3.17], "O173": [-3.47, -0.46, -1.28], "O76": [-1.62, -0.32, 3.61], "O90": [-3.89, 0.11, 1.41], "O211": [3.95, 0.3, -1.5], "Al154": [3.44, -1.32, -2.26], "O185": [3.76, -2.37, -0.93], "O111": [2.34, -2.38, -3.21]}, "top, those over 0.1 Å from the start": {"H231": [0.0, 0.0, 0.0], "O106": [-0.97, -0.26, 0.79]}, "end, those over 0.1 Å from the start": {"H231": [-0.49, 0.41, 0.07], "O177": [1.4, -0.49, -1.31], "O106": [-0.71, -0.27, 0.76], "In8": [0.09, -2.03, -0.25], "Al142": [0.26, 0.58, -2.26], "O112": [-0.75, 1.46, -1.14], "In11": [-0.33, 1.17, 2.5], "In1": [-2.63, 1.19, -0.13], "O92": [-1.29, -2.98, 1.21], "O175": [1.43, 1.46, -3.2], "O173": [-3.38, -0.43, -1.26], "O211": [4.04, 0.4, -1.41], "Al154": [3.02, -1.15, -2.11], "O185": [3.68, -2.29, -0.94]}}, "run_times": ["r²SCAN relaxation in our DFT code (230 atoms): 73 s on 16 vCPUs (AMD EPYC).", "r²SCAN single point with a search for lower states in our DFT code, 4 runs (230 to 231 atoms): 100 to 206 s each on 16 vCPUs (AMD EPYC, Intel Xeon).", "sketches of the reaction's routes from a model of springs: 5 s on 2 vCPUs (AMD EPYC).", "searches for saddles and their ends with a learned potential, and not DFT (231 atoms): 15 s on one shared H100.", "r²SCAN single point in our DFT code, 3 runs (231 atoms): 32 to 46 s each on 16 vCPUs (AMD EPYC, Intel Xeon).", "r²SCAN relaxation of a reaction's end in our DFT code, 6 runs (231 atoms): 63 to 94 s each on 16 vCPUs (AMD EPYC, Intel Xeon).", "r²SCAN elastic band in our DFT code (231 atoms): 439 s on 16 vCPUs (AMD EPYC).", "HSE06 relaxation in our DFT code (230 atoms): 186 s on 16 vCPUs (AMD EPYC).", "HSE06 single point with a search for lower states in our DFT code (230 atoms): 371 s on 32 vCPUs (AMD EPYC).", "HSE06 relaxation of a reaction's end in our DFT code, 2 runs (231 atoms): 14 to 16 s each on one H200.", "HSE06 elastic band in our DFT code (231 atoms): 53 s on one H200.", "HSE06 single point with a search for lower states in our DFT code, 3 runs (231 atoms): 30 to 40 s each on one H200.", "HISS single point with a search for lower states in our DFT code, 3 runs (231 atoms): 43 to 49 s each on one H200.", "HISS single point with a search for lower states in our DFT code (230 atoms): 462 s on 32 vCPUs (AMD EPYC).", "r²SCAN displacements of hydrogen in our DFT code, 3 runs (231 atoms): 105 to 180 s each on 16 vCPUs (AMD EPYC, Intel Xeon)."]}